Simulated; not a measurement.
{"formula": "CeAuAl", "space_group": "Pnma", "property": "orbital make-up of the electronic states", "method": {"name": "r²SCAN, with Löwdin's projections of the states", "program": "our DFT code", "known_error": "In our tests on 61 crystals, our DFT code and VASP agreed within 0.05 eV on a centre and 1 point on a share nine times in ten, but another choice of orbitals often changes a share by 10 to 60% of itself, and typically moves a centre by 0.1 eV, or by 0.3 for an early metal's d and 0.7 for a metal's p."}, "notes": ["Our DFT code projects the states on free atoms' orbitals, made orthogonal by Löwdin's method, and our own script averages over energy, so counts and shares are approximate.", "A shell's centre is the mean energy of the middle 80% of its filled states, over all its element's atoms, and its marks are the means around their 10% and 90% points. Its count includes its share of the bonds, so a formally empty shell has one too.", "Energies are from the Fermi level, and states are counted down to −12 eV, or −17 for Ce 5d and Al 3p. A shell may have gaps between its marks, so its centre is a mean and needn't be a level. Weight in a distant band can pull a mark far out, and the centre too.", "Densities of states are of both spins, and are converged to about 5%, except beside narrow peaks and in dips. Those at the Fermi level are averaged over about 0.1 eV, so beside a steep edge they take in its tail.", "The rest of the states lies in shells that aren't named, such as most elements' outer s, or in no orbital, as between the atoms. Most metals' empty p shells aren't projected on, so their neighbours' counts and shares take in part of that weight.", "The d shell of Ce is wide enough to take in part of the neighbours' states, so its weight in the filled states and at the Fermi level can be too high.", "These states are calculated without spin–orbit coupling, which would split Au 5d and Ce 4f.", "The remaining notes are on the crystal's structure and ground state.", "r²SCAN leaves the 4f electron of trivalent Ce at the Fermi level, which can make an insulator a metal. A partly filled 4f shell has several states in r²SCAN, and a calculation can end in one that is up to 0.1 eV per atom above the lowest.", "r²SCAN can give a metal moments that are too large, or that the real one lacks, and can choose the wrong order."], "caution": "The crystal's structure or ground state is in some doubt; see the notes after the results.", "structure": {"cell": {"a": 7.574, "b": 4.596, "c": 7.733}, "sites": [["Ce", "4c", 0.0099, 0.25, 0.1954], ["Au", "4c", 0.2978, 0.25, 0.9084], ["Al", "4c", 0.172, 0.25, 0.5815]], "relaxed_in": "r²SCAN", "starting_structure": "a calculated one from the Materials Project"}, "values": {"filled_shells": {"Ce 5d": {"electrons_per_atom": 2.2, "centre_eV": -2.37, "lower_mark_eV": -6.1, "upper_mark_eV": -0.3}, "Ce 4f": {"electrons_per_atom": 1.2, "centre_eV": -0.34, "lower_mark_eV": -1.5, "upper_mark_eV": -0.1}, "Au 5d": {"electrons_per_atom": 9.5, "centre_eV": -5.22, "lower_mark_eV": -5.9, "upper_mark_eV": -4.4}, "Al 3p": {"electrons_per_atom": 2.3, "centre_eV": -2.33, "lower_mark_eV": -5.8, "upper_mark_eV": -0.3}}, "states_at_the_fermi_level_per_eV_per_atom": 0.95, "mean_states_per_eV_per_atom_in_ranges_from_the_fermi_level": {"−1.5 to 0 eV": 0.86, "−0.3 to 0 eV": 1.31, "0 to 0.3 eV": 0.71, "0 to 1.5 eV": 1.78}, "shares_at_the_fermi_level_percent": {"Ce 5d": 33, "Ce 4f": 30, "Al 3p": 25, "Au 5d": 4, "the rest": 9}, "states_at_the_fermi_level_per_eV_per_atom_of_its_element": {"Ce 5d": 0.94, "Ce 4f": 0.85, "Au 5d": 0.1, "Al 3p": 0.71}}, "ground_state": {"method": "r²SCAN", "program": "our DFT code", "energy_above_hull_meV_per_atom": 0, "magnetic_order": "ferromagnetic", "kind_of_order_is_decided_in_this_method": false}, "notes_on_the_results": {"notes": ["Within 1.5 eV of the Fermi level the density of states, per eV and atom and averaged over about 0.1 eV, is highest (5.68) at the upper end of that range. Within 1.5 eV of the Fermi level it is lowest (0.34) at the lower end of that range.", "The remaining notes are on the crystal's structure and ground state.", "Learned potentials relaxed some other structures of this formula and put them higher, and DFT didn't calculate them, so one may still be lower.", "The magnetic order is undecided, since the lowest states are too close to rank with confidence."]}, "run_times": {"this_property": ["Our DFT code, r²SCAN single point with density of states (12 atoms, 200 k-points, 1,134-point k-mesh for the density of states, spin-polarised): 92 s on 16 vCPUs (AMD EPYC)."]}}